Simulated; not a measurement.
{"formula": "CaYCuSe2S", "space_group": "Cmcm", "property": "band gap under pressure", "method": {"name": "r²SCAN, from cells of slightly less and more volume with the shape and atoms relaxed, at 0 K", "program": "dft", "known_error": "In our tests of r²SCAN on nine mostly stiff crystals without moments, the gap's dE/d ln V was on average 1.0 eV from the measured one and its dE/dP 7 meV per GPa, though a soft crystal's error per GPa can be many times that."}, "notes": ["The remaining notes are on the crystal's structure and ground state.", "r²SCAN puts Cu's and Ag's filled d levels too high, so such a compound's gap is typically 0.6 to 1.1 eV too narrow, and can close."], "caution": "Some of these results are doubtful; see the notes after them.", "values": {"gap_slope_with_pressure_meV_per_GPa": -20.8, "gap_slope_with_log_volume_eV": 1.24, "least_direct_gap_slope_with_log_volume_eV": 0.03, "hydrostatic_bulk_modulus_GPa": 59.6}, "structure": {"cell": {"a": 3.955, "b": 12.994, "c": 10.314}, "sites": [["Ca", "4c", 0, 0.2578, 0.25], ["Y", "4a", 0, 0, 0], ["Cu", "4c", 0, 0.5211, 0.25], ["Se", "8f", 0, 0.3546, 0.5721], ["S", "4c", 0, 0.92, 0.25]], "relaxed_in": "r²SCAN", "starting_structure": "a calculated one from the Open Quantum Materials Database"}, "ground_state": {"method": "r²SCAN", "program": "dft", "energy_above_hull_meV_per_atom": 1, "band_gap_eV": 1.33, "magnetic_order": "none"}, "notes_on_the_results": {"notes": ["With 2% less and more volume (steps of 0.02 in ln V), and the shape and atoms relaxed, the pressure changes by +1.25 and −1.14 GPa, which is a bulk modulus of 59.6 GPa. Each 1% of volume changes a by 0.27%, b by 0.37% and c by 0.36%.", "The r²SCAN gap changes by −26 meV when squeezed and by +24 meV when stretched, so dE/d ln V is 1.24 eV and dE/dP is −20.8 meV per GPa.", "The least direct gap changes by −1 meV when squeezed and by 0 meV when stretched, so its dE/d ln V is 0.03 eV and its dE/dP is −0.5 meV per GPa.", "A slope of under 1 eV in the volume is within the method's error, so even its sign is unsure."]}, "run_times": {"this_property": ["r²SCAN relaxation in a fixed cell, 6 runs (12 atoms, 180 k-points): from 13 s (2 steps) to 22 s (4 steps) on 16 vCPUs (AMD EPYC), summing to 1.8 min.", "r²SCAN single point with band energies, 3 runs (12 atoms, 48 k-points, bands at 31 k-points): 15 to 16 s each on 4 vCPUs (AMD EPYC), summing to 46 s.", "Together these used 31 vCPU-minutes."]}}